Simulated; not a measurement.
{"formula": "NaNb2O4(PO4)", "space_group": "P2_12_12_1", "property": "relaxed structure and formation energy", "method": {"name": "r²SCAN", "program": "dft", "known_error": "On oxides and halides in our tests, it missed measured formation enthalpies by 0.07 eV per atom and volumes by 1% on average. Its competing phases and elements may have used any of our builds. Put on one zero, their energies agreed within 0.13 meV per atom in nine of ten, but about one magnetic run in fifty ended in another state."}, "notes": ["The hull is built from a list of measured and predicted phases of these elements, in the same method. Most of those were relaxed by a learned potential and then loosely by DFT, which in a few left the potential's cell as it was.", "In our tests the cohesive energies of 22 transition metals missed by 0.4 eV per atom on average, and a compound carries its elements' errors in proportion.", "A label such as Nb1 counts that element's sites, in the structure's order.", "The formation energy is relative to bcc Na, bcc Nb, black P (measured enthalpies usually start from red P or else from white P, which lies higher) and O₂ molecules.", "The gap in r²SCAN is typically 20 to 30% too narrow, by our tests."], "structure": {"cell": {"a": 5.402, "b": 6.709, "c": 17.94}, "sites": [["Na", "4a", 0.2102, 0.0297, 0.2853], ["Nb", "4a", 0.2449, 0.2648, 0.6258], ["Nb", "4a", 0.2447, 0.9094, 0.4615], ["P", "4a", 0.2305, 0.4499, 0.8137], ["O", "4a", 0.0286, 0.5463, 0.0914], ["O", "4a", 0.0306, 0.0413, 0.6831], ["O", "4a", 0.0362, 0.9028, 0.8938], ["O", "4a", 0.0545, 0.7183, 0.5096], ["O", "4a", 0.0679, 0.3975, 0.3308], ["O", "4a", 0.225, 0.6206, 0.2325], ["O", "4a", 0.2475, 0.2656, 0.8635], ["O", "4a", 0.2498, 0.9048, 0.0402]], "relaxed_in": "r²SCAN", "before_relaxation": {"source": "a measured one from the Crystallography Open Database", "space_group": "P2_1", "cell": {"a": 6.635, "b": 5.352, "c": 17.967, "beta": 90.33}, "sites": [["Na", "2a", 0.203, 0, 0.2169], ["Na", "2a", 0.297, 0.989, 0.7174], ["Nb", "2a", 0.0065, 0.493, 0.1249], ["Nb", "2a", 0.1604, 0.996, 0.5396], ["Nb", "2a", 0.3404, 0.997, 0.0397], ["Nb", "2a", 0.4931, 0.496, 0.6252], ["P", "2a", 0.1901, 0.508, 0.3133], ["P", "2a", 0.3091, 0.498, 0.814], ["O", "2a", 0.008, 0.542, 0.3634], ["O", "2a", 0.042, 0.291, 0.4999], ["O", "2a", 0.115, 0.527, 0.2324], ["O", "2a", 0.137, 0.775, 0.0959], ["O", "2a", 0.143, 0.309, 0.8199], ["O", "2a", 0.16, 0.059, 0.9599], ["O", "2a", 0.208, 0.269, 0.1015], ["O", "2a", 0.229, 0.771, 0.8281], ["O", "2a", 0.274, 0.768, 0.3244], ["O", "2a", 0.289, 0.715, 0.5997], ["O", "2a", 0.341, 0.037, 0.4607], ["O", "2a", 0.358, 0.308, 0.3223], ["O", "2a", 0.362, 0.21, 0.5975], ["O", "2a", 0.381, 0.525, 0.7329], ["O", "2a", 0.452, 0.704, 0.9984], ["O", "2a", 0.493, 0.546, 0.8632]]}}, "values": {"formation_energy_eV_per_atom": -2.729, "energy_above_hull_meV_per_atom": 0, "cohesive_energy_eV_per_atom": 6.07, "band_gap_eV": 2.96, "gap_is_direct": false, "least_direct_gap_eV": 3.08, "density_g_per_cm3": 3.76, "volume_Å3_per_atom": 13.54, "magnetic_order": "none", "dimensions_of_bonding": 3, "is_polar": false, "nearest_neighbours_Å": {"P–O": 1.53, "Nb–O": 1.81, "Na–O": 2.35}, "neighbours": {"Na": "8 O at 2.35 to 2.90 Å [1 more O at 3.13 Å]", "Nb1 and Nb2": "6 O at 1.81 to 2.20 Å [NbO₆ octahedron, uneven bonds, angles 78 to 99°]", "P": "4 O (2 at 1.53, 1 at 1.54 and 1 at 1.55 Å)", "O1": "2 Nb at 1.87 and 1.98 Å (164° apart) and 1 Na at 2.56 Å", "O2 and O7": "1 P at 1.53 to 1.54 Å, 1 Nb at 2.11 to 2.16 Å and 1 Na at 2.35 to 2.44 Å", "O3": "2 Nb at 1.81 and 2.11 Å (152° apart) and 1 Na at 2.42 Å", "O4 and O8": "2 Nb at 1.86 to 1.95 Å (154 to 175° apart)", "O5": "1 P at 1.53 Å, 1 Nb at 2.20 Å (P–O–Nb 166°) and 2 Na at 2.71 and 2.72 Å", "O6": "1 P at 1.55 Å, 1 Nb at 2.07 Å (P–O–Nb 166°) and 2 Na at 2.45 and 2.90 Å"}, "shortest_distances_of_other_pairs_Å": {"Na–P": 3.14, "Na–Nb": 3.27, "Nb–Nb": 3.71}, "lowest_mixture_of_other_formulas": [{"formula": "NaNb3O8", "space_group": "P2_1/c", "share_of_atoms": 0.429, "formation_energy_eV_per_atom": -2.847, "structure_is_by_analogy": true}, {"formula": "NbO(PO4)", "space_group": "P2_1/c", "share_of_atoms": 0.417, "formation_energy_eV_per_atom": -2.694, "structure_is_from": "the Materials Project"}, {"formula": "Na4P2O7", "space_group": "P2_12_12_1", "share_of_atoms": 0.155, "formation_energy_eV_per_atom": -2.422, "structure_is_from": "the Materials Project"}], "energy_above_that_mixture_meV_per_atom": -11}, "measured": ["The calculation began from the structure of COD 1001699 (Costentin et al., Materials Research Bulletin, 1991, doi:10.1016/0025-5408(91)90088-4).", "Measured on NaNb2PO8 (P21): volume 13.29 Å³/atom (diffraction)."], "notes_on_the_results": {"notes": ["DFT reaches this structure both by itself and after a learned potential has taken the relaxation's first steps. No distortion of lower symmetry was looked for, except any that an order of spins or orbitals brings, so the crystal may be unstable against one.", "The crystal's relaxation began in space group P2_1 with 48 atoms in the primitive cell, and ended within 0.03 Å of the higher symmetry of space group P2_12_12_1.", "Through its 8 O, Na shares faces with 3 Nb, edges with 2 Na and 2 P, and corners with 1 Nb and 2 P. Through its 6 O, Nb1 shares faces with 2 Na, and corners with 1 Na, 3 Nb (Nb–O–Nb 152 to 175°) and 3 P. Through its 6 O, Nb2 shares a face with 1 Na, and corners with 5 Nb (Nb–O–Nb 152 to 175°) and 1 P. Through its 4 O, P shares edges with 2 Na, and corners with 2 Na and 4 Nb.", "No other structure of this formula was found to lie lower.", "No moments survive from a start with parallel spins.", "The band gap is indirect, from the zone-boundary point k = (0, 0.5, 0) to Γ. The least direct gap lies at a point near k = (0, 0.41, 0). Here k is in the reciprocal axes of the conventional cell."]}, "run_times": {"relaxation_and_ground_state": ["The learned potential PET-MAD, first guess at the structure, which DFT may not use (48 atoms): 18 s on 4 vCPUs (AMD EPYC).", "r²SCAN single point, 2 runs (48 atoms, 16 k-points, spin-polarised): 29 to 30 s each on 16 vCPUs (AMD EPYC).", "r²SCAN relaxation, 3 runs (48 atoms): from 30 s (12 k-points, 9 steps) to 48 s (72 k-points, 2 steps) on 16 vCPUs (AMD EPYC), summing to 1.9 min.", "r²SCAN single point with band energies, 3 runs (48 atoms, 16 k-points): from 24 s (bands at 20 k-points) to 67 s (bands at 40 k-points) on 16 vCPUs, summing to 2.2 min.", "Together these used 83 vCPU-minutes."]}}